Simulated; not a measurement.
{"formula": "Ba3Au2Al2", "space_group": "Immm", "property": "orbital make-up of the electronic states", "method": {"name": "r²SCAN, with Löwdin's projections of the states", "program": "our DFT code", "known_error": "In our tests on 61 crystals, our DFT code and VASP agreed within 0.05 eV on a centre and 1 point on a share nine times in ten, but another choice of orbitals often changes a share by 10 to 60% of itself, and typically moves a centre by 0.1 eV, or by 0.3 for an early metal's d and 0.7 for a metal's p."}, "notes": ["Our DFT code projects the states on free atoms' orbitals, made orthogonal by Löwdin's method, and our own script averages over energy, so counts and shares are approximate.", "A shell's centre is the mean energy of the middle 80% of its filled states, over all its element's atoms, and its marks are the means around their 10% and 90% points. Its count includes its share of the bonds, so a formally empty shell has one too.", "Energies are from the Fermi level, and states are counted down to −12 eV, or −17 for Ba 5p and Al 3p. A shell may have gaps between its marks, so its centre is a mean and needn't be a level. Weight in a distant band can pull a mark far out, and the centre too.", "Densities of states are of both spins, and are converged to about 5%, except beside narrow peaks and in dips. Those at the Fermi level are averaged over about 0.1 eV, so beside a steep edge they take in its tail.", "The rest of the states lies in shells that aren't named, such as most elements' outer s, or in no orbital, as between the atoms. Most metals' empty p shells aren't projected on, so their neighbours' counts and shares take in part of that weight.", "The empty d shell of Ba is projected on for the shares, and not for the counts.", "The d shell of Ba is wide enough to take in part of the neighbours' states, so its weight at the Fermi level can be too high.", "These states are calculated without spin–orbit coupling, which would split Au 5d and Ba 5p."], "structure": {"cell": {"a": 4.67, "b": 5.218, "c": 18.667}, "sites": [["Ba", "2a", 0, 0, 0], ["Ba", "4j", 0.5, 0, 0.1893], ["Au", "4j", 0.5, 0, 0.3696], ["Al", "4i", 0, 0, 0.4293]], "relaxed_in": "r²SCAN", "starting_structure": "a calculated one from the Alexandria database"}, "values": {"filled_shells": {"Ba 5p": {"electrons_per_atom": 6.0, "centre_eV": -14.2, "lower_mark_eV": -14.6, "upper_mark_eV": -13.8}, "Au 5d": {"electrons_per_atom": 9.8, "centre_eV": -4.77, "lower_mark_eV": -5.3, "upper_mark_eV": -4.4}, "Al 3p": {"electrons_per_atom": 2.8, "centre_eV": -2.01, "lower_mark_eV": -6.2, "upper_mark_eV": -0.3}}, "states_at_the_fermi_level_per_eV_per_atom": 0.64, "mean_states_per_eV_per_atom_in_ranges_from_the_fermi_level": {"−1.5 to 0 eV": 0.6, "−0.3 to 0 eV": 0.7, "0 to 0.3 eV": 0.8, "0 to 1.5 eV": 0.87}, "shares_at_the_fermi_level_percent": {"Ba 5d": 54, "Al 3p": 24, "Au 5d": 3, "the rest": 20}, "states_at_the_fermi_level_per_eV_per_atom_of_its_element": {"Ba 5d": 0.81, "Au 5d": 0.056, "Al 3p": 0.54}}, "ground_state": {"method": "r²SCAN", "program": "our DFT code", "energy_above_hull_meV_per_atom": 80, "magnetic_order": "none"}, "notes_on_the_results": {"notes": ["Within 1.5 eV of the Fermi level the density of states, per eV and atom and averaged over about 0.1 eV, is highest (1.11) at +1.25 eV. Within 1.5 eV of the Fermi level it is lowest (0.27) at the lower end of that range."]}, "run_times": {"this_property": ["Our DFT code, r²SCAN single point with density of states, 2 runs (7 atoms, 8×8×8 k-mesh, 15×15×15 k-mesh for the density of states): 37 to 39 s each on 16 vCPUs (AMD EPYC).", "Of these, the runs added for the analysis of the shells (methods run: r²SCAN) used 10 vCPU-minutes.", "Of these, the runs added for the analysis of the Fermi level (methods run: r²SCAN) used 9.9 vCPU-minutes.", "A calculation may also rest on runs that weren't added for it."]}}